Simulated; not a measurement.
{"material": "amorphous SiO₂/largely crystalline HfO₂ with an oxide layer of In, at 3.6×10¹⁴ cations/cm²", "family": "thinner and thicker dipole layers between amorphous silica and largely crystalline hafnia", "design": {"dopant": "In", "codopant": null, "share": 50, "cations": 4}, "added_cations_1e14_per_cm2": {"In": 3.63}, "method": "Learned potentials made this structure. NEP89 quenched the two films, and PET-MAD relaxed them, and then, with every mass set to 25 u, melted the middle of the stack at 5000 K, held it at 3200 K for 4.5 ps, cooled it to 1400 K in 9 ps and then to 100 K, and relaxed it. r²SCAN at 500 eV (PAW, Γ point, dipole correction) then relaxed it for up to 12 steps, towards 0.12 eV/Å. Atoms tagged 0 stayed where the potentials put them, and those tagged 2 moved as one body. The undoped stacks' and crystalline oxides' values were calculated beforehand in the DFT code, with the same PAW files. A threshold shift is the vacuum step of a blank, which is the same stack with a layer of HfO₂, less this stack's. The blank's layer has as many cations as this one. What HSE06 adds to the blank is taken from a blank with eight. No cell was tested for whether bonds still join the silica to the hafnia.", "check_against_measurements": "At this dose the method failed its check. With La, Al and Y, mean shifts from the blank were 0.165 V off, where predicting no shift gives 0.166, though the three came out in the measured order. From the stack with no layer, which wasn't the check's zero, they were 0.05 V off. The measured values were interpolated or scaled from other doses, and the other elements and quantities are unchecked at this one. No measured shift was compared for In.", "limits": "There is no silicon channel, gate metal or fixed charge, and the layer was put at the interface by hand. The potentials have no explicit long-range electrostatics. PET-MAD's energies favour large dipoles more than r²SCAN's do, so it probably exaggerates differences between layers. The slab's free faces can set its gap. The melt's height is fixed by an assumed volume for each oxide, which the added thickness mostly repeats.", "note": "This is one small glass. Its step scatters from glass to glass by 0.6 to 1.2 V, depending on the layer, so only the mean of many is a prediction. A state's shares are as the DFT code divides it among the atoms, and another division would give other shares.", "zero_of_the_shifts": "The blank only adds HfO₂ to HfO₂, which should shift nothing, yet its vacuum step lies 0.21 ± 0.05 V from that of the stack with no layer, for an unknown cause. So the zero of these shifts is unsure by about that much, and those from the blank were mostly more negative than the measured ones. This layer's mean shift is negative from the blank and positive from the stack with no layer, so the calculation doesn't show which way it moves a threshold.", "threshold_shift_of_all_cells_V": {"mean": -0.152, "standard_error": 0.062, "cells": 127, "mean_from_the_stack_with_no_layer": 0.06}, "r2SCAN": {"vacuum_step_hafnia_less_silica_eV": -0.288, "slab_gap_eV": 2.989, "highest_filled_state_shares": {"O": 0.94, "Si": 0.0, "Hf": 0.05, "In": 0.0}, "lowest_empty_state_shares": {"O": 0.52, "Si": 0.07, "Hf": 0.02, "In": 0.39}, "threshold_shift_V": -0.226, "largest_force_left_eV_per_angstrom": 0.076, "dopants": {"In": {"effective_coordination_number": 4.44, "oxygen_bond_angstrom": 2.132, "share_of_its_oxygens_on_Si": 0.67, "share_of_its_oxygens_on_Hf": 0.5}}, "Si_O_Si_bridges": 42, "oxygens_on_one_Si": 12, "O_O_bonds": 0}, "structure_from_the_learned_potentials": {"cell_angstrom": [10.5, 10.5, 28.0], "elements": "O O O Si O O Si O O Si Si Si O O Si Si O Si O Si O Si Si Si O O Si O Si O O O Si Si O O Si O O Si O O Si O O O O O O O O O O Si O Si Si O O Si O O O O O O O O Si O O O O Hf Hf O O O O O O O O Hf Hf O O Hf O O O Hf O O O O Hf Hf O O O O Hf O Hf O O O Hf O Hf Hf O O O O O Hf Hf Hf O O O Hf Hf O O Hf O Hf O O O Hf O Hf O O O O Hf O Hf O In In O O O In O In O O", "tags": "0110111100111100010000100000110111010111101111010000110011100111100010102121122122212112121111111122221112222122121112211221221112222211211222111111111111", "positions_angstrom": [[9.99, 1.163, 5.46], [6.626, 1.265, 10.944], [6.302, 9.705, 15.357], [6.334, 0.602, 7.25], [10.397, 8.484, 9.396], [9.716, 4.841, 12.032], [6.345, 1.203, 12.537], [2.561, 8.994, 9.46], [8.33, 4.993, 7.952], [7.31, 4.896, 9.216], [10.427, 1.645, 9.397], [3.748, 7.931, 9.529], [7.603, 9.346, 10.884], [0.285, 2.825, 10.459], [10.016, 8.405, 7.84], [2.273, 7.023, 7.07], [2.165, 5.665, 6.172], [8.253, 5.418, 11.469], [5.89, 4.426, 8.536], [10.462, 2.546, 6.249], [2.137, 4.033, 8.241], [7.879, 7.685, 6.026], [2.512, 4.439, 13.759], [8.198, 4.75, 6.335], [9.816, 9.944, 7.339], [5.176, 10.099, 6.698], [4.969, 8.501, 6.92], [7.59, 0.715, 6.231], [4.488, 2.16, 14.378], [6.922, 6.096, 10.307], [8.616, 7.689, 7.464], [1.663, 5.395, 14.814], [0.503, 4.148, 11.357], [7.87, 8.407, 12.174], [2.608, 6.528, 8.595], [8.125, 4.112, 10.373], [9.007, 10.452, 6.014], [1.563, 3.901, 12.565], [3.791, 4.728, 10.326], [7.586, 0.289, 10.087], [8.849, 9.199, 13.222], [3.49, 7.952, 6.475], [7.387, 6.27, 14.039], [8.807, 7.097, 11.669], [8.984, 1.033, 9.82], [4.159, 8.472, 14.352], [8.546, 9.016, 5.263], [7.655, 1.421, 13.435], [6.987, 0.029, 8.614], [0.841, 7.789, 7.119], [8.214, 6.169, 5.492], [1.482, 3.083, 5.888], [6.506, 5.871, 15.274], [5.034, 9.802, 14.286], [6.249, 7.796, 6.182], [5.566, 3.624, 7.137], [2.499, 5.026, 9.477], [7.111, 5.214, 12.709], [0.957, 0.421, 9.703], [2.477, 4.132, 6.656], [10.492, 2.224, 7.831], [5.151, 2.269, 12.878], [4.181, 7.443, 10.939], [1.037, 8.937, 11.674], [3.168, 3.105, 14.417], [5.664, 2.043, 7.45], [4.088, 3.887, 6.509], [4.992, 8.235, 8.508], [1.082, 9.354, 10.145], [6.736, 4.058, 6.088], [1.173, 5.266, 10.363], [9.41, 3.754, 5.905], [3.502, 0.46, 20.724], [8.97, 0.508, 18.68], [2.09, 5.716, 21.208], [3.678, 5.555, 13.38], [2.313, 9.139, 19.166], [8.711, 2.218, 22.688], [8.713, 9.214, 22.689], [2.226, 5.737, 19.103], [0.975, 0.467, 20.923], [6.226, 3.968, 20.924], [0.653, 9.217, 22.735], [6.146, 5.663, 17.346], [10.006, 0.466, 22.316], [10.052, 9.338, 18.354], [10.208, 3.658, 16.63], [2.091, 9.216, 21.209], [7.109, 7.57, 17.353], [8.712, 5.718, 22.691], [2.228, 7.82, 16.876], [8.982, 4.004, 18.506], [7.612, 2.222, 19.055], [10.166, 0.141, 15.7], [7.581, 5.692, 19.054], [1.207, 8.116, 14.679], [3.395, 7.334, 18.517], [6.446, 2.341, 17.213], [8.754, 7.461, 20.731], [3.461, 9.214, 22.682], [8.754, 0.462, 20.732], [0.652, 2.217, 22.736], [0.658, 9.133, 16.554], [9.012, 6.336, 14.308], [3.041, 7.065, 15.148], [6.227, 0.469, 20.923], [3.501, 3.964, 20.725], [0.973, 3.966, 20.92], [4.754, 7.466, 22.31], [7.608, 4.07, 17.055], [7.342, 9.218, 21.216], [2.089, 2.218, 21.208], [7.554, 9.402, 19.079], [5.9, 2.217, 22.737], [5.206, 0.836, 17.861], [4.605, 8.97, 18.162], [2.427, 3.772, 17.038], [4.754, 0.466, 22.309], [10.006, 3.966, 22.314], [1.176, 2.338, 17.237], [2.517, 2.183, 19.02], [0.976, 7.466, 20.922], [6.227, 7.468, 20.925], [3.478, 4.197, 18.649], [4.754, 3.966, 22.309], [5.901, 5.716, 22.737], [7.768, 0.6, 16.977], [6.334, 9.488, 17.424], [5.739, 10.191, 12.863], [7.341, 2.218, 21.215], [3.459, 2.215, 22.679], [3.461, 5.718, 22.68], [0.654, 5.715, 22.735], [10.006, 7.466, 22.314], [1.974, 0.412, 17.088], [8.848, 7.431, 18.465], [3.503, 7.462, 20.724], [5.218, 3.752, 17.832], [4.249, 6.413, 16.612], [8.751, 3.965, 20.732], [7.342, 5.717, 21.217], [5.901, 9.219, 22.736], [3.371, 0.238, 18.572], [10.212, 2.132, 18.642], [10.488, 7.871, 13.089], [8.345, 0.108, 14.804], [4.814, 5.917, 18.929], [5.643, 2.503, 15.426], [4.08, 0.593, 14.647], [5.018, 5.728, 11.691], [9.964, 5.734, 18.257], [10.285, 5.63, 15.954], [9.813, 7.598, 16.604], [6.808, 7.624, 13.17]]}, "structure_after_r2SCAN": {"cell_angstrom": [10.5, 10.5, 28.0], "elements": "O O O Si O O Si O O Si Si Si O O Si Si O Si O Si O Si Si Si O O Si O Si O O O Si Si O O Si O O Si O O Si O O O O O O O O O O Si O Si Si O O Si O O O O O O O O Si O O O O Hf Hf O O O O O O O O Hf Hf O O Hf O O O Hf O O O O Hf Hf O O O O Hf O Hf O O O Hf O Hf Hf O O O O O Hf Hf Hf O O O Hf Hf O O Hf O Hf O O O Hf O Hf O O O O Hf O Hf O In In O O O In O In O O", "tags": "0110111100111100010000100000110111010111101111010000110011100111100010102121122122212112121111111122221112222122121112211221221112222211211222111111111111", "positions_angstrom": [[9.99, 1.163, 5.46], [6.593, 1.398, 10.786], [6.212, 9.865, 15.158], [6.334, 0.602, 7.25], [10.4, 8.506, 9.389], [9.728, 4.912, 12.018], [6.272, 1.359, 12.368], [2.553, 9.013, 9.399], [8.33, 4.993, 7.952], [7.31, 4.896, 9.216], [10.438, 1.671, 9.396], [3.735, 7.953, 9.515], [7.565, 9.416, 10.822], [0.286, 2.855, 10.45], [10.016, 8.405, 7.84], [2.273, 7.023, 7.07], [2.165, 5.665, 6.172], [8.261, 5.462, 11.449], [5.89, 4.426, 8.536], [10.462, 2.546, 6.249], [2.137, 4.033, 8.241], [7.879, 7.685, 6.026], [2.494, 4.592, 13.677], [8.198, 4.75, 6.335], [9.816, 9.944, 7.339], [5.176, 10.099, 6.698], [4.969, 8.501, 6.92], [7.59, 0.715, 6.231], [4.457, 2.318, 14.205], [6.905, 6.104, 10.273], [8.616, 7.689, 7.464], [1.595, 5.591, 14.64], [0.494, 4.194, 11.329], [7.826, 8.455, 12.08], [2.608, 6.528, 8.595], [8.153, 4.143, 10.368], [9.007, 10.452, 6.014], [1.576, 3.959, 12.507], [3.796, 4.755, 10.307], [7.582, 0.357, 10.057], [8.766, 9.265, 13.14], [3.49, 7.952, 6.475], [7.322, 6.369, 13.94], [8.78, 7.149, 11.58], [9.001, 1.059, 9.81], [4.081, 8.64, 14.136], [8.546, 9.016, 5.263], [7.604, 1.555, 13.232], [6.987, 0.029, 8.614], [0.841, 7.789, 7.119], [8.214, 6.169, 5.492], [1.482, 3.083, 5.888], [6.374, 6.023, 15.131], [4.949, 9.971, 14.094], [6.249, 7.796, 6.182], [5.566, 3.624, 7.137], [2.498, 5.034, 9.469], [7.113, 5.248, 12.669], [0.978, 0.456, 9.664], [2.477, 4.132, 6.656], [10.492, 2.224, 7.831], [5.082, 2.44, 12.686], [4.156, 7.476, 10.925], [1.051, 8.998, 11.637], [3.171, 3.286, 14.36], [5.664, 2.043, 7.45], [4.088, 3.887, 6.509], [4.992, 8.235, 8.508], [1.094, 9.392, 10.108], [6.736, 4.058, 6.088], [1.152, 5.295, 10.313], [9.41, 3.754, 5.905], [3.38, 0.706, 20.516], [8.856, 0.737, 18.487], [1.967, 5.963, 21.001], [3.652, 5.692, 13.278], [2.19, 9.386, 18.95], [8.588, 2.465, 22.48], [8.59, 9.46, 22.482], [2.118, 5.991, 18.891], [0.852, 0.714, 20.716], [6.103, 4.215, 20.716], [0.53, 9.464, 22.528], [6.048, 5.874, 17.19], [9.884, 0.713, 22.108], [9.939, 9.579, 18.169], [10.085, 3.858, 16.46], [1.968, 9.463, 21.001], [7.032, 7.801, 17.145], [8.589, 5.965, 22.483], [2.196, 8.1, 16.688], [8.88, 4.216, 18.327], [7.497, 2.451, 18.855], [10.095, 0.341, 15.511], [7.472, 5.932, 18.858], [1.139, 8.304, 14.552], [3.309, 7.576, 18.338], [6.346, 2.565, 17.027], [8.632, 7.708, 20.523], [3.338, 9.461, 22.474], [8.632, 0.709, 20.525], [0.53, 2.464, 22.529], [0.595, 9.369, 16.408], [8.929, 6.485, 14.222], [2.961, 7.272, 14.982], [6.104, 0.716, 20.715], [3.379, 4.21, 20.518], [0.851, 4.213, 20.713], [4.632, 7.713, 22.102], [7.502, 4.288, 16.89], [7.22, 9.464, 21.008], [1.966, 2.464, 21.0], [7.44, 9.639, 18.877], [5.778, 2.464, 22.529], [5.102, 1.064, 17.651], [4.52, 9.211, 18.018], [2.255, 4.042, 16.854], [4.631, 0.712, 22.101], [9.884, 4.213, 22.107], [1.073, 2.551, 17.062], [2.401, 2.426, 18.81], [0.853, 7.713, 20.715], [6.105, 7.715, 20.717], [3.359, 4.442, 18.439], [4.632, 4.213, 22.102], [5.778, 5.963, 22.53], [7.667, 0.811, 16.775], [6.229, 9.702, 17.231], [5.645, 10.357, 12.672], [7.218, 2.464, 21.007], [3.337, 2.462, 22.471], [3.339, 5.965, 22.472], [0.532, 5.962, 22.527], [9.884, 7.712, 22.107], [1.9, 0.649, 16.886], [8.746, 7.666, 18.278], [3.381, 7.709, 20.516], [5.062, 3.974, 17.539], [4.148, 6.637, 16.458], [8.629, 4.212, 20.525], [7.219, 5.964, 21.009], [5.778, 9.466, 22.529], [3.281, 0.472, 18.382], [10.101, 2.35, 18.464], [10.42, 7.964, 13.0], [8.267, 0.284, 14.642], [4.711, 6.122, 18.759], [5.667, 2.63, 15.192], [4.007, 0.764, 14.462], [5.036, 5.777, 11.652], [9.856, 5.946, 18.106], [10.246, 5.83, 15.844], [9.776, 7.802, 16.461], [6.719, 7.67, 13.002]]}, "run_times": ["melt and quench of 2 cells with the learned potential PET-MAD, 64 runs (154 atoms): 1,990 to 5,156 s each on 4 vCPUs (AMD EPYC, Intel Xeon).", "r²SCAN relaxation, 127 runs (154 atoms): 94 to 569 s each on 16 vCPUs (AMD EPYC, Intel Xeon).", "HSE06 single point, 4 runs (154 atoms): 332 to 412 s each on 16 vCPUs (AMD EPYC)."]}